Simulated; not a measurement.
{"formula": "Ga27As26N", "space_group": "P1", "property": "point defect", "of": {"defect": "interstitial As"}, "method": {"name": "HSE06 supercell at one k-point, with the atoms held where r²SCAN left them after a search in PBEsol, and corrected for its size", "program": "VASP 6.6.1, with our DFT code for the band gap and the permittivities, and pydefect 0.10.1 for the correction", "known_error": "This sort of defect wasn't checked systematically, but donors' levels deeper than 0.1 eV were 0.3 eV from measured ones on average, and anion vacancies' 0.5 eV."}, "notes": ["But for a few atoms, the crystal's cell is nearly 27 copies of a smaller one. The smaller cell's bands and phonon branches are folded into this one's zone, so a gap may be direct, or a state or mode lie at Γ, only by that folding.", "Each charge's spin was chosen at a k-point that splits degenerate levels, and in PBEsol unless another came close there, so a higher one may be the true one. Only its likeliest places were calculated, so a lower one may have been missed. Only the nearest neighbours are listed, so longer bonds may be left out."], "caution": "Some of these results are doubtful; see the notes after them.", "values": {"host_band_gap_eV": 1.07, "stable_charges": [1, 0, -1], "transition_levels": [{"charges": "+1/0", "above_valence_band_eV": 0.08, "below_conduction_band_eV": 0.99}, {"charges": "0/-1", "above_valence_band_eV": 0.94, "below_conduction_band_eV": 0.13}]}, "structure": {"cell": {"a": 6.882, "b": 13.181, "c": 14.335, "alpha": 67.9, "beta": 85.42, "gamma": 85.01}, "sites": [["Ga", "1a", 0, 0, 0], ["Ga", "1a", 0.0177, 0.1609, 0.4059], ["Ga", "1a", 0.0405, 0.0774, 0.6989], ["Ga", "1a", 0.1148, 0.2237, 0.1156], ["Ga", "1a", 0.1475, 0.2975, 0.8168], ["Ga", "1a", 0.1812, 0.3713, 0.5194], ["Ga", "1a", 0.2198, 0.4449, 0.2231], ["Ga", "1a", 0.2599, 0.5225, 0.9256], ["Ga", "1a", 0.2938, 0.5942, 0.6295], ["Ga", "1a", 0.3386, 0.6636, 0.334], ["Ga", "1a", 0.3704, 0.7435, 0.0373], ["Ga", "1a", 0.4067, 0.8224, 0.7366], ["Ga", "1a", 0.4372, 0.8952, 0.4421], ["Ga", "1a", 0.482, 0.9686, 0.1477], ["Ga", "1a", 0.5194, 0.041, 0.8449], ["Ga", "1a", 0.573, 0.1292, 0.5289], ["Ga", "1a", 0.605, 0.1901, 0.2831], ["Ga", "1a", 0.6293, 0.2587, 0.9705], ["Ga", "1a", 0.6667, 0.3339, 0.6692], ["Ga", "1a", 0.7044, 0.3786, 0.3759], ["Ga", "1a", 0.7416, 0.4822, 0.0754], ["Ga", "1a", 0.7755, 0.5571, 0.7779], ["Ga", "1a", 0.8087, 0.6281, 0.4793], ["Ga", "1a", 0.8485, 0.6998, 0.1887], ["Ga", "1a", 0.8888, 0.7797, 0.8882], ["Ga", "1a", 0.9213, 0.8525, 0.5898], ["Ga", "1a", 0.9612, 0.9253, 0.2972], ["As", "1a", 0.0252, 0.804, 0.0298], ["As", "1a", 0.0615, 0.8817, 0.7291], ["As", "1a", 0.0897, 0.9627, 0.4333], ["As", "1a", 0.1371, 0.0294, 0.1391], ["As", "1a", 0.1745, 0.1032, 0.8408], ["As", "1a", 0.2103, 0.1797, 0.5378], ["As", "1a", 0.2466, 0.2488, 0.259], ["As", "1a", 0.2868, 0.3262, 0.9562], ["As", "1a", 0.3226, 0.3991, 0.6586], ["As", "1a", 0.368, 0.4664, 0.363], ["As", "1a", 0.3983, 0.5482, 0.066], ["As", "1a", 0.4342, 0.6257, 0.7666], ["As", "1a", 0.4671, 0.6983, 0.4716], ["As", "1a", 0.5096, 0.7718, 0.1768], ["As", "1a", 0.5456, 0.8452, 0.8783], ["As", "1a", 0.5833, 0.927, 0.577], ["As", "1a", 0.6216, 0.9983, 0.2883], ["As", "1a", 0.6572, 0.0671, 0.9875], ["As", "1a", 0.6947, 0.1435, 0.6832], ["As", "1a", 0.7669, 0.2855, 0.1136], ["As", "1a", 0.8032, 0.3612, 0.8104], ["As", "1a", 0.836, 0.4308, 0.5079], ["As", "1a", 0.8742, 0.5021, 0.2193], ["As", "1a", 0.9155, 0.5848, 0.917], ["As", "1a", 0.9494, 0.6567, 0.6188], ["As", "1a", 0.9932, 0.7295, 0.3248], ["N", "1a", 0.7264, 0.2146, 0.3984]], "relaxed_in": "r²SCAN", "starting_structure": "a calculated one from the Open Quantum Materials Database"}, "ground_state": {"method": "r²SCAN", "program": "our DFT code", "energy_above_hull_meV_per_atom": 28, "magnetic_order": "none"}, "notes_on_the_results": {"notes": ["Charges from +3 to −3 were calculated, in a supercell of 108 atoms whose images lie 13.8 Å apart. There, at one mean-value k-point, away from Γ, VASP relaxed 33 defect structures with PBEsol, and then, with r²SCAN, the best at each charge that the defect held. A relaxation stops, often at its first step in the second functional, once it is predicted to gain under 4 meV more in the first or 8 meV in the second, and that gain is counted. One that runs out of steps may have up to 50 meV left. The size correction (after Kumagai and Oba) uses a static permittivity of 14.1.", "VASP then ran HSE06 on four of the defect's structures and on the perfect cell, with the atoms held. Those are the states that were stable in r²SCAN or might become so, and the hybrid hasn't tested any other charge. The valence-band top is the perfect cell's highest level, moved by r²SCAN's step from its k-point to the true top, and the gap of 1.1 eV is HSE06's by our DFT code.", "As the Fermi level rises through the gap, the defect's charge goes from +1 to 0, then −1. (+1/0) lies 0.08 eV above the valence-band top and 0.99 eV below the conduction-band bottom. (0/−1) lies 0.94 eV above the valence-band top and 0.13 eV below the conduction-band bottom.", "Counting from the valence-band top, the study from r²SCAN's energies, in the same gap, has (+1/0) at 0.08 eV; (0/−1) at 0.88 eV.", "At a charge of −1, it has 1 N at 1.85 Å, and one N atom has moved 1.1 Å away from it. At a charge of 0, with one unpaired electron and 58% of the atoms' spin on one As, it has 1 N at 1.80 Å, and one N atom has moved 1.1 Å away from it. At a charge of +1, it has 1 N at 1.77 Å, and one N atom has moved 1.0 Å away from it.", "At a charge of +2, HSE06 leaves a force of 0.7 eV/Å, net of any in the perfect cell, on an atom of a localised state that misses being stable by 0.45 eV, so that state might gain up to some tenths of an eV by relaxing.", "The level (+1/0) lies so near the valence-band top that the charge +1 may not be stable.", "The remaining notes are on the crystal's structure and ground state.", "At its size, the gap in r²SCAN is typically 20 to 40% too narrow, by our tests, and can be under half the real one."]}, "run_times": {"this_property": ["Our DFT code, r²SCAN single point (54 atoms, 12 k-points): 3.2 min on 4 vCPUs (Intel Xeon Platinum 8375C).", "Our DFT code, HSE06 single point (54 atoms, 4 k-points): 11 min on 32 vCPUs (AMD EPYC).", "Our DFT code, r²SCAN single point with band energies (54 atoms, 20 k-points, bands at 4 k-points): 61 s on 16 vCPUs (AMD EPYC).", "Our DFT code, r²SCAN DFPT Γ-point phonons, permittivity and Born charges with their ground state (54 atoms, 36 k-points, further k-points of its own for the field's response): 2.4 h on 16 vCPUs (AMD EPYC).", "pydefect, finite-size charge corrections, 39 runs: 1 to 3 s each on 4 vCPUs, summing to 78 s.", "Its runs, timed or not, include those on the perfect crystal, and the semilocal search for the defect's structures."]}}